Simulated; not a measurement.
{"molecule": "Cu(dmap)2", "what": "The cross section and rate for the ionisation of bis(1-dimethylamino-2-propoxo)copper by electrons, with its polarisability, in the gas", "formula": "C10H24CuN2O2", "ligands": {"dmap": "1-dimethylamino-2-propoxo"}, "about": "Each species is calculated as one molecule in vacuum, in its lowest form found. Molecules are chosen to fill series, and some have never been made.", "series": ["The ions of Cu(dmap)X, in the gas", "The ions of CuX2, in the gas", "The ions of CuH₂₋ₙ(dmap)ₙ, in the gas", "The ions of CuF₂₋ₙ(dmap)ₙ, in the gas", "The ions of Cu(OH)₂₋ₙ(dmap)ₙ, in the gas"], "method": {"structure": "The lowest form found of the neutral, a doublet, from starts that the learned potential OrbMol-v2 proposed. It was relaxed in ωB97X-D3(BJ), in PySCF.", "cross_section": "The binary-encounter-Bethe (BEB) model of Kim and Rudd (Phys. Rev. A 50, 3954), a formula with no fitted constant, on the binding and kinetic energies of Hartree–Fock orbitals from PySCF 2.15.1. Those are in def2-TZVP. The level with the largest share (76%) of the orbital that ωB97X-D3(BJ)'s ion lacks is moved to ωB97M-V's vertical ionisation energy, as is any that lies above that, and the others keep Hartree–Fock's energies, which are often too deep. The rates depend strongly on those levels, so they're rougher than the peak. It's the total over all the ions that a collision gives, but leaves out excitation followed by autoionisation. Orbitals of like energies are listed together. Atoms beyond Ne have that basis uncontracted, and SBKJC core potentials, after Huo and Kim (Chem. Phys. Lett. 319, 576). Ionisation from those cores is left out.", "on_G₀W₀'s_levels": "The same sum, on ωB97X-D3(BJ)'s orbitals in that basis, with their binding energies from PySCF's G₀W₀ (density-fitted, by analytic continuation), and with no level moved. Each estimates a band of the photoelectron spectrum, without spin–orbit coupling, though beyond about 20 eV a real band often breaks up into satellites. Levels that DFT puts deeper than 40 eV only keep DFT's energies, and are marked so. A level's make-up is Löwdin's, in the free atoms' orbitals. Each spin has levels of its own, which only roughly stand for the ion's multiplets.", "dipole_and_polarisability": "ωB97M-V without its VV10 term, in PySCF, with all electrons in x2c-TZVPPall and diffuse functions. The polarisability is the electronic part alone, from the dipole in small static fields."}, "checks_against_measurements": ["On 1 measured peak cross section of a transition metal's compound, BEB on Hartree–Fock's levels is off by 0.30 Å² (2.0%), but that is too few to judge. BEB on G₀W₀'s levels is off by 9.7%.", "The rates, and the cross sections away from the peak, aren't checked.", "On 23 measured first photoelectron bands of transition metals' compounds (mostly closed shells), G₀W₀ is off by a mean of 0.25 eV (2.6%) and at most 0.7 eV, which passes the limit of 5% that was set beforehand. Their deeper levels aren't checked.", "On 16 measured polarisabilities (of hydrides, halides, three metallocenes and OsO4), ωB97M-V is off by a mean of 0.31 Å³ (3.6%), which passes the limit of 6% that was set beforehand, as do its trends. It had no case like this one, so this counts as unchecked."], "doubts": ["Some of these results are doubtful; see the notes after them."], "vertical_ionisation_energy_eV": {"ωB97M-V": 7.2, "PBE0-D3(BJ)": 6.85, "r²SCAN-D4": 6.31, "B2GP-PLYP-D3(BJ)": 6.32}, "Hartree–Fock_orbitals_[binding_eV,kinetic_eV,electrons]": [[9.6, 79.6, 1, "moved to the ionisation energy"], [9.8, 62.6, 2], [10.1, 53.2, 2], [10.5, 55.7, 2], [10.8, 59.7, 1], [11.1, 44.5, 1], [11.3, 51.4, 2], [11.4, 44.7, 1], [13.0, 39.3, 4], [13.3, 38.6, 2], [13.4, 45.8, 4], [13.6, 42.8, 2], [14.1, 32.5, 8], [14.9, 33.1, 4], [15.1, 33.1, 2], [15.2, 38.4, 3], [15.3, 78.4, 1], [15.4, 44.1, 1], [15.5, 37.4, 1], [16.2, 36.0, 1], [16.3, 46.5, 2], [16.3, 152.7, 2], [16.4, 85.1, 1], [16.9, 61.9, 1], [17.1, 82.1, 1], [17.2, 206.7, 1], [17.3, 72.9, 1], [17.4, 121.1, 2], [17.7, 49.6, 2], [17.7, 76.5, 1], [17.8, 44.5, 1], [18.2, 157.6, 1], [18.4, 36.7, 1], [18.4, 60.2, 1], [18.5, 173.8, 3], [18.7, 108.6, 1], [19.1, 222.3, 1], [20.0, 104.4, 1], [20.7, 38.9, 3], [21.7, 157.8, 1], [22.6, 39.6, 3], [22.7, 59.1, 1], [25.5, 37.2, 4], [26.2, 36.9, 4], [27.4, 42.1, 4], [33.6, 56.9, 4], [34.6, 56.5, 4], [93.3, 138.1, 2], [95.8, 138.1, 2], [98.5, 139.7, 2], [143.2, 72.4, 1], [146.4, 72.9, 1], [305.8, 436.0, 20], [424.1, 601.9, 4], [556.7, 794.5, 4]], "BEB_cross_section_Å²": {"8 eV": 0.0575, "10 eV": 0.222, "12 eV": 0.991, "15 eV": 3.32, "20 eV": 10.0, "30 eV": 20.8, "50 eV": 31.1, "70 eV": 34.1, "100 eV": 34.2, "200 eV": 28.6, "500 eV": 17.6, "1000 eV": 10.9}, "its_peak": {"eV": 85, "Å²": 34.5}, "BEB_rate_coefficient_for_Maxwellian_electrons_m³_per_s": {"kT = 2 eV": {"value": 6.6e-16, "with_the_methods'_highest_and_lowest_ionisation_energies": [6.6e-16, 8.4e-16]}, "kT = 3 eV": {"value": 5.3e-15, "with_the_methods'_highest_and_lowest_ionisation_energies": [5.3e-15, 5.8e-15]}, "kT = 5 eV": {"value": 3.7e-14, "with_the_methods'_highest_and_lowest_ionisation_energies": [3.7e-14, 3.8e-14]}, "kT = 10 eV": {"value": 2.1e-13, "with_the_methods'_highest_and_lowest_ionisation_energies": [2.1e-13, 2.1e-13]}}, "on_G₀W₀'s_levels": {"G₀W₀_levels_[binding_eV,kinetic_eV,electrons,make-up]": [[7.4, 123.6, 1, "40% O 2p, 26% N 2p"], [7.9, 91.6, 1, "72% O 2p"], [8.1, 84.4, 1, "73% O 2p"], [8.6, 57.7, 3, "75% O 2p"], [9.1, 59.9, 1, "74% O 2p"], [9.2, 86.7, 1, "49% O 2p"], [9.7, 45.8, 1, "62% N 2p, 21% H 1s"], [9.7, 80.8, 1, "31% O 2p, 20% C 2p"], [10.0, 145.6, 1, "46% Cu 3d, 21% N 2p"], [10.1, 46.2, 1, "60% N 2p, 22% H 1s"], [10.5, 246.1, 1, "90% Cu 3d"], [10.8, 162.4, 1, "56% Cu 3d"], [10.9, 182.6, 1, "57% Cu 3d"], [11.1, 156.5, 1, "53% Cu 3d, 25% C 2p"], [11.3, 209.5, 1, "72% Cu 3d"], [11.4, 129.3, 1, "39% Cu 3d, 35% C 2p"], [11.8, 79.7, 3, "43% C 2p, 23% H 1s"], [11.9, 100.8, 1, "34% C 2p, 28% Cu 3d"], [11.9, 129.2, 2, "39% Cu 3d, 36% C 2p"], [12.3, 41.5, 1, "44% C 2p, 25% O 2p"], [12.3, 51.9, 1, "40% C 2p, 28% O 2p"], [12.3, 97.7, 1, "32% C 2p, 27% Cu 3d"], [12.4, 84.7, 1, "36% C 2p, 22% Cu 3d"], [12.4, 126.4, 1, "40% Cu 3d, 26% C 2p"], [12.5, 46.0, 1, "46% C 2p, 26% H 1s"], [12.7, 79.5, 2, "40% C 2p, 24% H 1s"], [12.9, 71.2, 1, "46% C 2p, 21% H 1s"], [13.1, 43.7, 2, "55% C 2p, 29% H 1s"], [13.3, 33.2, 4, "55% C 2p, 36% H 1s"], [13.3, 91.8, 1, "41% C 2p, 27% H 1s"], [13.4, 39.3, 1, "52% C 2p, 35% H 1s"], [13.7, 69.6, 1, "50% C 2p, 25% H 1s"], [13.9, 33.4, 3, "57% C 2p, 29% H 1s"], [14.2, 32.8, 4, "58% C 2p, 33% H 1s"], [14.3, 36.1, 2, "57% C 2p, 22% H 1s"], [14.3, 41.4, 1, "53% C 2p, 23% H 1s"], [14.3, 95.1, 1, "37% C 2p, 27% Cu 3d"], [14.9, 34.6, 2, "50% C 2p, 26% H 1s"], [15.2, 36.9, 1, "52% C 2p, 20% H 1s"], [15.3, 41.7, 1, "50% C 2p, 20% H 1s"], [15.8, 37.9, 3, "47% C 2p"], [15.9, 48.7, 1, "42% C 2p"], [16.4, 32.2, 4, "50% C 2p, 22% N 2p"], [16.6, 36.2, 2, "48% C 2p, 24% N 2p"], [16.7, 27.9, 2, "53% C 2p, 20% H 1s"], [18.4, 44.9, 1, "30% C 2p, 25% H 1s"], [18.5, 39.1, 3, "32% C 2p, 25% H 1s"], [20.1, 40.5, 4, "32% H 1s, 28% C 2s"], [22.4, 38.1, 4, "46% C 2s, 27% H 1s"], [23.2, 37.9, 4, "46% C 2s, 30% H 1s"], [23.7, 43.9, 4, "45% C 2s"], [28.3, 63.2, 4, "44% O 2s"], [29.2, 50.2, 4, "31% N 2s, 27% C 2s"], [79.9, 137.5, 4, "100% Cu 3p", "DFT's"], [81.5, 138.3, 2, "100% Cu 3p", "DFT's"], [124.3, 72.2, 2, "99% Cu 3s", "DFT's"], [279.9, 435.5, 20, "99% C 1s", "DFT's"], [393.2, 601.4, 4, "100% N 1s", "DFT's"], [520.7, 793.9, 4, "100% O 1s", "DFT's"]], "BEB_cross_section_Å²": {"8 eV": 0.032, "10 eV": 0.703, "12 eV": 2.02, "15 eV": 5.52, "20 eV": 13.5, "30 eV": 25.9, "50 eV": 37.1, "70 eV": 40.2, "100 eV": 40.2, "200 eV": 33.4, "500 eV": 20.6, "1000 eV": 12.7}, "its_peak": {"eV": 83, "Å²": 40.6}, "BEB_rate_coefficient_for_Maxwellian_electrons_m³_per_s": {"kT = 2 eV": 1.2e-15, "kT = 3 eV": 8.3e-15, "kT = 5 eV": 5.1e-14, "kT = 10 eV": 2.6e-13}, "agreement": "Its first level, at 7.40 eV, is 3% above ωB97M-V's vertical ionisation energy. Its peak is 18% above that on Hartree–Fock's levels, and its rate at kT = 3 eV is 58% above theirs."}, "in_ωB97M-V": {"dipole_moment_D": 0.24, "mean_polarisability_Å³": 26.0}, "atoms_in_ωB97X-D3(BJ)_Å": "Cu 0.000 0.000 0.000; O 1.090 0.192 -1.513; C 2.450 0.065 -1.239; C 3.289 0.822 -2.268; C 2.734 0.587 0.176; N 1.734 0.042 1.115; C 2.001 -1.357 1.471; C 1.593 0.853 2.328; H 2.764 -1.004 -1.280; H 3.078 0.433 -3.275; H 3.025 1.892 -2.254; H 4.370 0.719 -2.073; H 2.609 1.681 0.168; H 3.761 0.357 0.520; H 2.075 -1.967 0.560; H 2.947 -1.449 2.038; H 1.165 -1.729 2.079; H 2.524 0.839 2.926; H 0.754 0.460 2.917; H 1.364 1.891 2.048; O -1.080 -0.307 1.501; C -2.398 -0.624 1.180; C -3.344 -0.255 2.322; C -2.797 0.109 -0.108; N -1.732 -0.048 -1.118; C -1.750 -1.371 -1.752; C -1.760 1.003 -2.140; H -2.510 -1.719 1.000; H -3.281 0.826 2.527; H -3.048 -0.792 3.235; H -4.391 -0.513 2.089; H -2.873 1.184 0.120; H -3.772 -0.229 -0.511; H -0.870 -1.457 -2.405; H -2.673 -1.514 -2.346; H -1.698 -2.155 -0.984; H -0.874 0.893 -2.779; H -2.683 0.944 -2.747; H -1.716 1.987 -1.653", "notes_on_the_results": {"doubts": ["ωB97M-V lies 0.35 eV outside the other functionals' range for the vertical ionisation energy, so the main value is unsure. In smaller compounds of transition metals where it did so, CCSD(T) usually lay towards the others."]}, "run_times": ["ωB97X-D3(BJ) relaxations of a neutral species, with its vibrations, and its single points in four functionals and with spin–orbit coupling, and its ions at that structure, its Hartree–Fock orbitals and its dipole in small fields, in PySCF (39 atoms): 8,513 s on 16 vCPUs (AMD EPYC).", "ωB97X-D3(BJ) single points of a neutral and its cation, with the neutral's Hartree–Fock orbitals and G0W0 levels, in PySCF (39 atoms): 3,304 s on 32 vCPUs (AMD EPYC)."]}